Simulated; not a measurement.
{"formula": "KI", "space_group": "Fm-3m", "property": "sound speeds, the Debye temperature, and rough estimates of the thermal conductivity", "method": {"name": "Christoffel's equation for sound, starting from the crystal as relaxed in optB86b-vdW", "program": "VASP 6.6.1", "run_in": "optB86b-vdW", "by_quantity": ["Debye temperature, longitudinal speed of sound, transverse speed of sound: optB86b-vdW, from the elastic constants"], "in_general": "The elastic constants, from strained cells in the ground state's own method, give the speeds and the Debye temperature. Cahill's model gives the conductivity of a glass, and Slack's formula a rough one for the crystal, with no scattering calculated and the anharmonicity guessed from Poisson's ratio. In our test on 51 measured crystals, with r²SCAN's elastic constants, Slack's was typically off by a factor of 2.6, either way. The ground state's own program gives the stresses. Our own scripts fit the elastic constants to them, and apply the published formulas."}, "values": {"longitudinal_sound_speed_of_a_polycrystal_in_km/s": 2.64, "shear_sound_speed_of_a_polycrystal_in_km/s": 1.46, "Debye_mean_of_the_sound_speeds_in_km/s": 1.53, "highest_sound_speed_in_any_direction_in_km/s": 3.27, "lowest_sound_speed_in_any_direction_in_km/s": 1.06, "acoustic_impedance_of_a_polycrystal_in_MRayl": 8.4, "Debye_temperature_from_the_elastic_constants_in_K": 130, "least_lattice_thermal_conductivity_at_300_K_by_Cahill's_model_in_W/(m_K)": 0.25, "lattice_thermal_conductivity_at_300_K_by_Slack's_formula_in_W/(m_K)": 1.5}, "structure": {"cell": {"a": 7.014}, "sites": [["K", "4a", 0, 0, 0], ["I", "4b", 0.5, 0.5, 0.5]], "relaxed_in": "optB86b-vdW", "starting_structure": "a measured one from the Crystallography Open Database"}, "notes_on_the_results": {"notes": ["Sound, from the elastic constants by VASP's optB86b-vdW: in a polycrystal 2.64 km/s lengthwise and 1.46 in shear, from a bulk modulus of 13.2 GPa, a shear modulus of 6.8 GPa and a density of 3.19 g/cm³. Its acoustic impedance is 8.4 MRayl.", "The three waves' speeds in km/s are 3.27, 1.06 and 1.06 along a. Over all directions they range from 1.06 to 3.27.", "Debye temperature: 130 K, from a mean speed of 1.53 km/s, which is over the single crystal's directions and weights the slowest waves most.", "Cahill's model gives 0.25 W/(m K) at 300 K for the conductivity that its lattice would have as a glass, which is roughly the least that it could have.", "Slack's formula gives 1.5 W/(m K) at 300 K, for 2 atoms in the primitive cell and a Grüneisen parameter of 1.66, which is only guessed from Poisson's ratio, 0.28. No scattering of phonons was calculated."]}, "run_times": {"this_calculation": ["The learned potential PET-OMat, finite-difference Hessian to precondition DFT's relaxation, 2 runs (2 atoms): 1 s each on 4 vCPUs (AMD EPYC).", "VASP, optB86b-vdW relaxation in a fixed cell for the elastic constants, 2 runs (2 atoms, 6×6×6 k-mesh, 1 step): 48 to 51 s each on 16 vCPUs (AMD EPYC).", "Together these used 27 vCPU-minutes."]}}